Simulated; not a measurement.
{"formula": "Mg2NiCu", "space_group": "P4/mmm", "property": "relaxed structure and formation energy", "method": {"name": "r²SCAN", "program": "dft", "known_error": "On magnetic metals in our tests, it missed measured formation enthalpies by 0.08 eV per atom and volumes by 2% on average. Its competing phases and elements may have used any of our builds. Put on one zero, their energies agreed within 0.13 meV per atom in nine of ten, but about one magnetic run in fifty ended in another state."}, "notes": ["A learned potential took the relaxation's first steps, and DFT finished it. No distortion of lower symmetry was looked for, except any that an order of spins or orbitals brings, so the crystal may be unstable against one.", "The hull is built from a list of measured and predicted phases of these elements, in the same method. Most of those were relaxed by a learned potential and then loosely by DFT, which in a few left the potential's cell as it was.", "In our tests the cohesive energies of 22 transition metals missed by 0.4 eV per atom on average, and a compound carries its elements' errors in proportion.", "The states at the Fermi level are averaged over about 0.1 eV.", "The formation energy is relative to hcp Mg, ferromagnetic fcc Ni and fcc Cu.", "Our list of phases has no other structure of this formula, so none was compared."], "caution": "Some of these results are doubtful; see the notes after them.", "structure": {"cell": {"a": 3.043, "c": 6.247}, "sites": [["Mg", "2g", 0, 0, 0.2409], ["Ni", "1c", 0.5, 0.5, 0], ["Cu", "1d", 0.5, 0.5, 0.5]], "relaxed_in": "r²SCAN", "before_relaxation": {"source": "a calculated one from the Alexandria database", "space_group": "Pmmm", "cell": {"a": 2.976, "b": 3.172, "c": 6.31}, "sites": [["Mg", "2q", 0, 0, 0.2397], ["Ni", "1f", 0.5, 0.5, 0], ["Cu", "1h", 0.5, 0.5, 0.5]]}}, "values": {"formation_energy_eV_per_atom": -0.07, "energy_above_hull_meV_per_atom": 61, "cohesive_energy_eV_per_atom": 3.06, "band_gap_eV": 0.0, "states_at_fermi_level_per_eV_per_atom": 0.37, "unenhanced_sommerfeld_coefficient_mJ_per_K2_per_mol_of_atoms": 0.88, "density_g_per_cm3": 4.91, "volume_Å3_per_atom": 14.46, "magnetic_order": "antiferromagnetic", "kind_of_order_is_decided_in_this_method": false, "net_moment_μB_per_formula_unit": 0.0, "dimensions_of_bonding": 3, "is_polar": false, "nearest_neighbours_Å": {"Mg–Ni": 2.63, "Mg–Cu": 2.69}, "neighbours": {"Mg": "4 Ni at 2.63 Å, 4 Cu at 2.69 Å and 5 Mg (1 at 3.01 and 4 at 3.04 Å)", "Ni": "8 Mg at 2.63 Å, 4 Ni at 3.04 Å and 2 Cu at 3.12 Å", "Cu": "8 Mg at 2.69 Å, 4 Cu at 3.04 Å and 2 Ni at 3.12 Å"}, "lowest_mixture_of_other_formulas": [{"formula": "Mg4NiCu", "space_group": "P6_222", "share_of_atoms": 0.5, "formation_energy_eV_per_atom": -0.113, "structure_is_from": "the Materials Project"}, {"formula": "Mg2NiCu3", "space_group": "R-3m", "share_of_atoms": 0.333, "formation_energy_eV_per_atom": -0.137, "structure_is_from": "Alexandria"}, {"formula": "MgNi2", "space_group": "P6_3/mmc", "share_of_atoms": 0.167, "formation_energy_eV_per_atom": -0.167, "structure_is_from": "the Materials Project"}], "energy_above_that_mixture_meV_per_atom": 61}, "notes_on_the_results": {"notes": ["The crystal's relaxation began in space group Pmmm with 4 atoms in the primitive cell, and ended within 0.03 Å of the higher symmetry of space group P4/mmm.", "The magnetic order is undecided, since the lowest states are too close to rank with confidence. DFT often gives a metal weak moments that the real one lacks, so this one's may not be real."]}, "run_times": {"relaxation_and_ground_state": ["The learned potential PET-OMat, first guess at the structure, which DFT may not use (4 atoms): 7 s on 4 vCPUs (Intel Xeon).", "r²SCAN single point, 8 runs: from 7 s (4 atoms, 144 k-points, spin-polarised) to 60 s (8 atoms, 256 k-points, spin-polarised, light settings) on 4 vCPUs (Intel Xeon), summing to 3.5 min.", "r²SCAN single point (8 atoms, 1,936 k-points, spin-polarised): 18 s on 16 vCPUs (AMD EPYC).", "r²SCAN relaxation, 6 runs: from 7 s (4 atoms, 3,584 k-points, 5 steps) to 25 s (8 atoms, 1,936 k-points, spin-polarised, 5 steps) on 16 vCPUs (AMD EPYC), summing to 88 s.", "r²SCAN relaxation (4 atoms, 648 k-points, 7 steps): 19 s on 4 vCPUs (Intel Xeon).", "r²SCAN single point with band energies (8 atoms, 1,936 k-points, bands at 196 k-points, spin-polarised): 22 s on 16 vCPUs (AMD EPYC).", "Together these used 50 vCPU-minutes."]}}